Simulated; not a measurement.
{"formula": "Rb2Pt(CN)4", "space_group": "Imma", "property": "band gap", "method": {"name": "HSE06, without phonons or spin–orbit coupling, but for the values that name the coupling", "program": "dft", "known_error": "In our tests on nine compounds of Pd, Pt or Ir without moments, none an oxide, fluoride or chloride, HSE06 missed the measured gap by 0.3 eV on average, either way."}, "notes": ["The change that spin–orbit coupling makes to the gap is from HSE06 made self-consistent with it.", "Coordinates of k are in the reciprocal axes of the conventional cell."], "structure": {"cell": {"a": 7.435, "b": 11.167, "c": 11.184}, "sites": [["Rb", "4a", 0, 0, 0], ["Rb", "4e", 0, 0.25, 0.7221], ["Pt", "4c", 0.25, 0.25, 0.25], ["C", "8g", 0.25, 0.0727, 0.25], ["C", "8i", 0.2373, 0.25, 0.0733], ["N", "8g", 0.25, 0.5315, 0.25], ["N", "8i", 0.2206, 0.25, 0.9699]], "relaxed_in": "r²SCAN", "starting_structure": "a measured one from the Crystallography Open Database"}, "values": {"band_gap_eV": 3.48, "gap_type": "direct", "valence_top_at": "zone-boundary point k = (0, 0, 1)", "conduction_bottom_at": "zone-boundary point k = (0, 0, 1)", "least_direct_gap_eV": 3.48, "band_gap_with_spin_orbit_eV": 3.27, "least_direct_gap_with_spin_orbit_eV": 3.27}, "ground_state": {"method": "r²SCAN", "program": "dft", "energy_above_hull_meV_per_atom": 0, "band_gap_eV": 2.63, "band_gap_with_spin_orbit_eV": 2.44, "magnetic_order": "none"}, "notes_on_the_results": {"notes": ["The valence bands are as high at Γ, to within 0.01 eV."]}, "run_times": {"this_property": ["HSE06 single point with band energies (22 atoms, 3×3×3 k-mesh, bands at 2 k-points): 32 s on 16 vCPUs (AMD EPYC).", "HSE06 single point (22 atoms, 16 k-points): 18 s on 16 vCPUs (AMD EPYC).", "HSE06+SOC single point (22 atoms, 16 k-points): 90 s on 16 vCPUs (AMD EPYC).", "Together these used 37 vCPU-minutes."]}}